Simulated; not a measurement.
{"material": "NiAs on diamond(111)", "family": "contacts to diamond", "design": {"semiconductor": "diamond", "face": "(111)", "contact": "NiAs", "termination": null}, "name": "NiAs on diamond(111)", "semiconductor": "diamond", "semiconductor_face": "(111)", "contact": "NiAs", "contact_structure": "NiAs type", "contact_space_group": "P6_3/mmc", "spin": "none, so any magnetic order is left out", "terminating_element": null, "segregated_element": null, "method": "Periodic cells of alternating semiconductor and contact, each with two interfaces and its own orientation of the contact, which takes the strain. The learned potential PET-MAD chose each cell's endings and arrangement. Our DFT code then relaxed all but the semiconductor's middle in r²SCAN (PAW, 480 eV). A barrier joins r²SCAN's Fermi level to the bulk's HSE06 band edges through the electrostatic potential in that middle, with spin–orbit coupling in the valence edge. It and the interface energy are means of the cell's two interfaces. The interface energy is against the bulk semiconductor and the strained contact, whose strain energy is the learned potential's, at the chemical potentials given, which are in the middle of any range that is left free, and against the pure element for any added atoms. That with no reservoir has each cell at the potentials that favour it least, of those that the two crystals allow. A relaxation has settled once its forces are under 0.12 eV/Å and the next step promises under 0.03 eV, or once they are under 0.35 eV/Å and two steps have gained under 0.03 eV.", "check_against_measurements": {"summary": "This method failed its comparison with measurements on such contacts. Against published hole barriers of 38 contacts on bare or terminated diamond, it was 0.62 eV off (root mean square), and 0.31 eV too high on average. The difference between two contacts or terminations was 0.66 eV off, which ties with the 0.67 eV of predicting none. Compounds and interface energies are unchecked. That comparison came before terminated faces were made to keep their order, and a rerun of most of those cases was no better. The calculated gap is 5.30 eV, against a measured 5.47 (as quoted by Baumann and Nemanich, Journal of Applied Physics 83, 2072, 1998). So these values are this method's, and aren't known to be a real contact's.", "properties": {}}, "notes": ["arsenic's chemical potential is against its layers as r²SCAN relaxed them, which lie much further apart than in grey arsenic", "every interface is clean and at 0 K; the search lets the outer 3 to 4 Å of each crystal mix, which for a reactive metal can take up most or all of the contact, as that may be only 11 Å thick", "the search is short and can miss the lowest arrangement, and the barriers have no image lowering or band bending", "the k-mesh is shifted to leave out the zone's centre, so states at a band's very edge aren't sampled; a negative barrier means that the Fermi level lies in the band, and its size is rough", "VASP supplied the band edges' small steps from the k-mesh to the true extrema, and the spin–orbit shift"], "electron_barrier_eV": 4.35, "hole_barrier_eV": 0.95, "hse06_band_gap_eV": 5.3, "interface_energy_J_per_m2": 2.6, "interface_energy_with_no_reservoir_J_per_m2": 2.63, "values_are": "means over the cells", "cells_without_a_result": 0, "barrier_standard_error_eV": 0.1, "barrier_standard_error_is": "from the 0.14 eV by which such a contact's cells usually scatter", "chemical_potentials_against_the_elements_eV": {"C": 0.0, "Ni": -0.29, "As": -0.29}, "cells": [{"contact_face": "(0001)", "contact_strains_percent": [4.9, 4.9], "area_angstrom2": 49.4, "formula": "C162As24Ni24", "electron_barrier_eV": 4.36, "hole_barrier_eV": 0.94, "interface_energy_J_per_m2": 2.73, "k_mesh": [4, 4, 1], "largest_force_eV_per_angstrom": 0.341, "relaxation_settled": true, "thickest_mixed_layer_angstrom": 0.0, "contact_atoms": 48, "contact_atoms_over_3.6_angstrom_from_the_semiconductors": 30, "structure_from_the_learned_potential": {"lattice_angstrom": [[7.553, 0.0, 0.0], [-3.777, 6.541, 0.0], [3.441, -1.649, 32.828]], "species": ["As", "As", "As", "As", "Ni", "Ni", "Ni", "Ni", "Ni", "Ni", "As", "As", "As", "As", "C", "C", "C", "C", "C", "C", "C", "C", "C", "C", "C", "C", "C", "C", "C", "C", "C", "C", "C", "C", "C", "C", "C", "C", "C", "C", "C", "C", "C", "C", "C", "C", "C", "C", "C", "C", "C", "C", "C", "C", "C", "C", "C", "C", "C", "C", "C", "C", "C", "C", "C", "C", "C", "C", "C", "C", "C", "C", "C", "C", "C", "C", "C", "C", "C", "C", "C", "C", "C", "C", "C", "C", "C", "C", "C", "C", "C", "C", "C", "C", "C", "C", "C", "C", "C", "C", "C", "C", "C", "C", "C", "C", "C", "C", "C", "C", "C", "C", "C", "C", "C", "C", "C", "C", "C", "C", "C", "C", "C", "C", "C", "C", "C", "C", "C", "C", "C", "C", "C", "C", "C", "C", "C", "C", "C", "C", "C", "C", "C", "C", "C", "C", "C", "C", "C", "C", "C", "C", "C", "C", "C", "C", "C", "C", "C", "C", "C", "C", "C", "C", "C", "C", "C", "C", "C", "C", "C", "C", "C", "C", "C", "C", "As", "As", "As", "As", "Ni", "Ni", "Ni", "Ni", "Ni", "Ni", "As", "As", "As", "As", "Ni", "Ni", "Ni", "Ni", "As", "As", "As", "As", "Ni", "Ni", "Ni", "Ni", "As", "As", "As", "As", "Ni", "Ni", "Ni", "Ni"], "cartesian_positions_angstrom": [[-0.972, 3.464, -13.138], [1.016, 0.185, -12.957], [2.859, 3.368, -12.958], [4.864, 0.09, -12.665], [4.906, 4.424, -11.761], [1.202, 0.542, -10.592], [2.638, 3.03, -10.588], [3.796, 0.703, -10.565], [1.162, 5.041, -10.571], [6.275, 0.814, -10.569], [0.35, 2.691, -10.473], [4.923, 2.63, -10.4], [-1.086, 5.306, -10.395], [3.393, 5.297, -10.343], [1.266, 0.708, -8.52], [2.535, 2.919, -8.507], [3.776, 0.725, -8.508], [1.248, 5.085, -8.493], [6.29, 0.741, -8.48], [5.04, 2.907, -8.454], [0.027, 2.892, -8.485], [-1.256, 5.09, -8.438], [3.764, 5.092, -8.428], [2.519, 1.456, -8.042], [1.27, 3.634, -7.998], [0.015, 1.443, -8.0], [-1.242, 3.624, -8.001], [0.012, 5.822, -7.983], [5.028, 1.448, -7.983], [-2.525, 5.816, -7.978], [3.779, 3.635, -7.976], [2.498, 5.822, -7.971], [2.517, 1.454, -6.437], [1.264, 3.636, -6.427], [0.003, 5.818, -6.422], [5.037, 1.453, -6.422], [-0.002, 1.45, -6.428], [-2.515, 5.813, -6.42], [-1.254, 3.631, -6.425], [3.776, 3.633, -6.417], [2.513, 5.822, -6.411], [-1.257, 6.541, -5.913], [3.776, 2.177, -5.916], [1.258, 2.178, -5.922], [5.038, 4.359, -5.909], [0.004, 4.364, -5.913], [2.517, 4.361, -5.912], [6.296, 2.178, -5.912], [3.781, 6.544, -5.911], [5.033, 0.005, -5.908], [2.52, 4.359, -4.371], [2.524, 0.001, -4.366], [3.777, 2.177, -4.37], [5.042, 4.36, -4.37], [-0.002, 4.358, -4.37], [1.259, 2.184, -4.372], [-1.255, 2.183, -4.37], [0.0, 0.001, -4.369], [1.256, 6.547, -4.368], [5.036, 2.905, -3.857], [3.778, 5.086, -3.855], [6.295, 0.729, -3.851], [0.002, 2.907, -3.854], [-1.256, 5.087, -3.852], [1.262, 0.731, -3.861], [2.519, 2.904, -3.857], [1.259, 5.088, -3.856], [3.776, 0.728, -3.844], [5.036, 2.907, -2.313], [3.777, 5.088, -2.313], [6.294, 0.727, -2.313], [0.0, 2.907, -2.313], [-1.259, 5.088, -2.313], [1.259, 0.727, -2.313], [2.518, 2.907, -2.313], [1.259, 5.088, -2.313], [3.777, 0.727, -2.313], [-1.259, 3.634, -1.799], [-2.518, 5.814, -1.799], [0.0, 1.454, -1.799], [1.259, 3.634, -1.799], [0.0, 5.814, -1.799], [2.518, 1.454, -1.799], [3.777, 3.634, -1.799], [2.518, 5.814, -1.799], [5.036, 1.454, -1.799], [-1.259, 3.634, -0.257], [-2.518, 5.814, -0.257], [0.0, 1.454, -0.257], [1.259, 3.634, -0.257], [0.0, 5.814, -0.257], [2.518, 1.454, -0.257], [3.777, 3.634, -0.257], [2.518, 5.814, -0.257], [5.036, 1.454, -0.257], [0.0, 4.361, 0.257], [-1.259, 6.541, 0.257], [1.259, 2.18, 0.257], [2.518, 4.361, 0.257], [1.259, 6.541, 0.257], [3.777, 2.18, 0.257], [5.036, 4.361, 0.257], [0.0, 0.0, 0.257], [-1.259, 2.18, 0.257], [0.0, 4.361, 1.799], [-1.259, 6.541, 1.799], [1.259, 2.18, 1.799], [2.518, 4.361, 1.799], [1.259, 6.541, 1.799], [3.777, 2.18, 1.799], [5.036, 4.361, 1.799], [0.0, 0.0, 1.799], [-1.259, 2.18, 1.799], [1.259, 5.088, 2.313], [3.777, 0.727, 2.313], [2.518, 2.907, 2.313], [3.777, 5.088, 2.313], [6.294, 0.727, 2.313], [5.036, 2.907, 2.313], [-1.259, 5.088, 2.313], [1.259, 0.727, 2.313], [0.0, 2.907, 2.313], [1.252, 5.087, 3.857], [3.771, 0.73, 3.857], [2.518, 2.905, 3.856], [3.772, 5.093, 3.858], [6.295, 0.729, 3.86], [5.032, 2.903, 3.853], [-1.256, 5.093, 3.858], [1.254, 0.728, 3.857], [-0.004, 2.908, 3.844], [-1.264, 3.634, 4.362], [5.032, 1.451, 4.364], [2.511, 5.815, 4.371], [1.255, 3.631, 4.368], [-0.002, 1.458, 4.366], [-2.518, 5.817, 4.374], [3.776, 3.636, 4.369], [-0.002, 5.824, 4.372], [2.515, 1.451, 4.369], [-1.259, 3.642, 5.9], [5.03, 1.456, 5.905], [-0.006, 1.459, 5.903], [2.512, 5.817, 5.909], [1.251, 3.631, 5.908], [2.515, 1.453, 5.918], [3.773, 3.631, 5.915], [-0.009, 5.819, 5.916], [-2.514, 5.82, 5.914], [-1.265, 2.191, 6.406], [-0.002, 4.364, 6.414], [5.03, 0.003, 6.41], [-2.516, 4.366, 6.415], [7.552, 0.003, 6.411], [3.779, 2.177, 6.422], [1.254, 2.178, 6.417], [2.509, 4.355, 6.419], [2.514, 0.003, 6.432], [-1.263, 2.202, 7.961], [-0.01, 4.372, 7.974], [-2.519, 4.364, 7.979], [-0.005, 0.011, 7.973], [5.026, 0.007, 7.971], [1.245, 2.169, 7.982], [3.78, 2.173, 7.988], [2.515, 4.347, 7.99], [-1.259, 6.544, 8.028], [6.287, 0.744, 8.423], [1.26, 5.09, 8.445], [3.768, 5.093, 8.443], [2.511, 2.875, 8.462], [0.003, 2.92, 8.478], [5.026, 2.917, 8.478], [-1.265, 5.093, 8.498], [3.782, 0.724, 8.51], [1.245, 0.721, 8.508], [6.292, 1.16, 10.34], [0.97, 5.048, 10.395], [4.059, 5.047, 10.393], [2.517, 2.498, 10.459], [0.078, 2.966, 10.559], [4.954, 2.967, 10.557], [-1.263, 5.049, 10.552], [1.081, 0.682, 10.583], [3.948, 0.682, 10.586], [2.515, 5.953, 11.761], [-1.283, 3.856, 12.664], [4.351, 0.666, 12.958], [0.664, 0.669, 12.954], [2.502, 4.019, 13.131], [2.504, 6.24, 14.131], [4.456, 2.874, 13.915], [-1.269, 5.99, 13.935], [0.529, 2.888, 13.889], [4.404, 5.038, 15.165], [6.286, 1.834, 15.244], [0.612, 5.041, 15.171], [2.541, 1.735, 15.174], [2.49, 6.17, 16.494], [4.405, 2.879, 16.412], [-1.247, 6.174, 16.42], [0.68, 2.867, 16.336], [2.55, 3.948, 17.646], [4.423, 0.688, 17.662], [-1.294, 3.997, 17.59], [0.654, 0.673, 17.657], [2.685, 6.038, 18.933], [4.443, 2.922, 18.908], [-1.289, 6.094, 18.916], [0.548, 2.913, 18.694]]}, "structure_relaxed_in_r2scan": {"lattice_angstrom": [[7.553, 0.0, 0.0], [-3.777, 6.541, 0.0], [3.372, -1.682, 32.762]], "species": ["As", "As", "As", "As", "Ni", "Ni", "Ni", "Ni", "Ni", "Ni", "As", "As", "As", "As", "C", "C", "C", "C", "C", "C", "C", "C", "C", "C", "C", "C", "C", "C", "C", "C", "C", "C", "C", "C", "C", "C", "C", "C", "C", "C", "C", "C", "C", "C", "C", "C", "C", "C", "C", "C", "C", "C", "C", "C", "C", "C", "C", "C", "C", "C", "C", "C", "C", "C", "C", "C", "C", "C", "C", "C", "C", "C", "C", "C", "C", "C", "C", "C", "C", "C", "C", "C", "C", "C", "C", "C", "C", "C", "C", "C", "C", "C", "C", "C", "C", "C", "C", "C", "C", "C", "C", "C", "C", "C", "C", "C", "C", "C", "C", "C", "C", "C", "C", "C", "C", "C", "C", "C", "C", "C", "C", "C", "C", "C", "C", "C", "C", "C", "C", "C", "C", "C", "C", "C", "C", "C", "C", "C", "C", "C", "C", "C", "C", "C", "C", "C", "C", "C", "C", "C", "C", "C", "C", "C", "C", "C", "C", "C", "C", "C", "C", "C", "C", "C", "C", "C", "C", "C", "C", "C", "C", "C", "C", "C", "C", "C", "As", "As", "As", "As", "Ni", "Ni", "Ni", "Ni", "Ni", "Ni", "As", "As", "As", "As", "Ni", "Ni", "Ni", "Ni", "As", "As", "As", "As", "Ni", "Ni", "Ni", "Ni", "As", "As", "As", "As", "Ni", "Ni", "Ni", "Ni"], "cartesian_positions_angstrom": [[-0.835, 3.374, -12.952], [1.07, 0.165, -12.947], [2.912, 3.334, -12.948], [4.89, 0.065, -12.664], [4.958, 4.406, -11.743], [1.209, 0.555, -10.57], [2.649, 3.04, -10.571], [3.81, 0.711, -10.524], [1.183, 5.088, -10.524], [6.256, 0.792, -10.524], [0.369, 2.699, -10.505], [4.929, 2.642, -10.363], [-1.084, 5.32, -10.362], [3.438, 5.286, -10.326], [1.264, 0.711, -8.505], [2.535, 2.915, -8.503], [3.78, 0.725, -8.488], [1.247, 5.091, -8.475], [6.288, 0.739, -8.48], [5.034, 2.912, -8.425], [0.023, 2.897, -8.478], [-1.262, 5.09, -8.42], [3.769, 5.095, -8.4], [2.52, 1.456, -8.036], [1.272, 3.632, -8.006], [0.009, 1.448, -8.009], [-1.243, 3.624, -7.994], [0.003, 5.821, -7.971], [5.034, 1.451, -7.976], [-2.523, 5.821, -7.962], [3.771, 3.637, -7.963], [2.502, 5.827, -7.962], [2.515, 1.457, -6.433], [1.263, 3.635, -6.427], [0.002, 5.82, -6.415], [5.033, 1.45, -6.418], [-0.001, 1.451, -6.43], [-2.52, 5.819, -6.409], [-1.251, 3.631, -6.421], [3.773, 3.636, -6.41], [2.51, 5.821, -6.403], [-1.259, 6.544, -5.911], [3.775, 2.181, -5.907], [1.255, 2.182, -5.919], [5.037, 4.36, -5.91], [0.008, 4.364, -5.914], [2.514, 4.36, -5.913], [6.295, 2.175, -5.909], [3.776, 6.546, -5.909], [5.03, 0.003, -5.898], [2.513, 4.358, -4.372], [2.518, 0.005, -4.367], [3.778, 2.179, -4.362], [5.04, 4.357, -4.368], [-0.001, 4.358, -4.37], [1.255, 2.18, -4.369], [-1.26, 2.181, -4.366], [-0.003, 0.006, -4.367], [1.252, 6.545, -4.359], [5.036, 2.906, -3.852], [3.775, 5.087, -3.859], [6.291, 0.726, -3.849], [-0.003, 2.906, -3.854], [-1.256, 5.089, -3.854], [1.258, 0.729, -3.855], [2.516, 2.902, -3.858], [1.257, 5.089, -3.851], [3.77, 0.728, -3.845], [5.036, 2.907, -2.313], [3.777, 5.088, -2.313], [6.294, 0.727, -2.313], [0.0, 2.907, -2.313], [-1.259, 5.088, -2.313], [1.259, 0.727, -2.313], [2.518, 2.907, -2.313], [1.259, 5.088, -2.313], [3.777, 0.727, -2.313], [-1.259, 3.634, -1.799], [-2.518, 5.814, -1.799], [0.0, 1.454, -1.799], [1.259, 3.634, -1.799], [0.0, 5.814, -1.799], [2.518, 1.454, -1.799], [3.777, 3.634, -1.799], [2.518, 5.814, -1.799], [5.036, 1.454, -1.799], [-1.259, 3.634, -0.257], [-2.518, 5.814, -0.257], [0.0, 1.454, -0.257], [1.259, 3.634, -0.257], [0.0, 5.814, -0.257], [2.518, 1.454, -0.257], [3.777, 3.634, -0.257], [2.518, 5.814, -0.257], [5.036, 1.454, -0.257], [0.0, 4.361, 0.257], [-1.259, 6.541, 0.257], [1.259, 2.18, 0.257], [2.518, 4.361, 0.257], [1.259, 6.541, 0.257], [3.777, 2.18, 0.257], [5.036, 4.361, 0.257], [0.0, 0.0, 0.257], [-1.259, 2.18, 0.257], [0.0, 4.361, 1.799], [-1.259, 6.541, 1.799], [1.259, 2.18, 1.799], [2.518, 4.361, 1.799], [1.259, 6.541, 1.799], [3.777, 2.18, 1.799], [5.036, 4.361, 1.799], [0.0, 0.0, 1.799], [-1.259, 2.18, 1.799], [1.259, 5.088, 2.313], [3.777, 0.727, 2.313], [2.518, 2.907, 2.313], [3.777, 5.088, 2.313], [6.294, 0.727, 2.313], [5.036, 2.907, 2.313], [-1.259, 5.088, 2.313], [1.259, 0.727, 2.313], [0.0, 2.907, 2.313], [1.256, 5.085, 3.856], [3.771, 0.725, 3.861], [2.519, 2.903, 3.852], [3.776, 5.086, 3.86], [6.296, 0.726, 3.86], [5.037, 2.902, 3.853], [-1.257, 5.089, 3.852], [1.258, 0.721, 3.858], [-0.004, 2.906, 3.85], [-1.265, 3.639, 4.361], [5.034, 1.452, 4.367], [2.517, 5.812, 4.373], [1.261, 3.63, 4.37], [0.003, 1.452, 4.37], [-2.515, 5.812, 4.37], [3.777, 3.63, 4.367], [-0.004, 5.815, 4.368], [2.515, 1.453, 4.37], [-1.262, 3.641, 5.898], [5.032, 1.46, 5.911], [-0.004, 1.458, 5.909], [2.513, 5.816, 5.912], [1.254, 3.634, 5.911], [2.512, 1.454, 5.922], [3.774, 3.631, 5.913], [-0.005, 5.817, 5.912], [-2.514, 5.822, 5.911], [-1.262, 2.192, 6.41], [-0.004, 4.362, 6.414], [5.032, 0.005, 6.41], [-2.519, 4.366, 6.415], [7.552, 0.003, 6.412], [3.778, 2.178, 6.426], [1.253, 2.182, 6.425], [2.515, 4.357, 6.419], [2.519, 0.003, 6.437], [-1.264, 2.2, 7.963], [-0.006, 4.364, 7.973], [-2.516, 4.362, 7.973], [0.0, 0.01, 7.968], [5.034, 0.004, 7.968], [1.252, 2.17, 7.998], [3.776, 2.172, 8.001], [2.515, 4.348, 7.985], [-1.26, 6.539, 8.03], [6.295, 0.743, 8.414], [1.262, 5.087, 8.427], [3.771, 5.093, 8.42], [2.512, 2.884, 8.457], [0.003, 2.914, 8.473], [5.025, 2.917, 8.472], [-1.261, 5.084, 8.488], [3.785, 0.717, 8.501], [1.249, 0.72, 8.5], [6.293, 1.145, 10.335], [0.968, 5.061, 10.375], [4.052, 5.052, 10.366], [2.521, 2.521, 10.473], [0.058, 2.974, 10.538], [4.956, 2.98, 10.528], [-1.269, 5.027, 10.505], [1.117, 0.677, 10.574], [3.941, 0.682, 10.57], [2.52, 5.934, 11.755], [-1.31, 3.868, 12.667], [4.322, 0.633, 12.949], [0.668, 0.632, 12.944], [2.483, 3.925, 13.002], [2.468, 6.219, 14.092], [4.429, 2.855, 13.875], [-1.282, 5.959, 13.937], [0.511, 2.875, 13.861], [4.377, 4.997, 15.116], [6.278, 1.81, 15.194], [0.607, 4.998, 15.138], [2.543, 1.678, 15.132], [2.492, 6.114, 16.461], [4.409, 2.835, 16.374], [-1.23, 6.125, 16.406], [0.716, 2.81, 16.299], [2.558, 3.874, 17.623], [4.432, 0.634, 17.636], [-1.285, 3.928, 17.537], [0.664, 0.615, 17.635], [2.673, 5.974, 18.878], [4.413, 2.841, 18.87], [-1.314, 6.032, 18.878], [0.536, 2.851, 18.676]]}}, {"contact_face": "(0001)", "contact_strains_percent": [6.8, 6.8], "area_angstrom2": 38.4, "formula": "C126As18Ni19", "electron_barrier_eV": 4.34, "hole_barrier_eV": 0.96, "interface_energy_J_per_m2": 2.47, "k_mesh": [6, 6, 1], "largest_force_eV_per_angstrom": 0.344, "relaxation_settled": true, "thickest_mixed_layer_angstrom": 0.0, "contact_atoms": 37, "contact_atoms_over_3.6_angstrom_from_the_semiconductors": 23, "structure_from_the_learned_potential": {"lattice_angstrom": [[-1.259, 6.541, 0.0], [-5.035, -4.361, 0.0], [1.893, 2.269, 32.699]], "species": ["As", "As", "As", "Ni", "Ni", "Ni", "Ni", "As", "As", "As", "C", "C", "C", "C", "C", "C", "C", "C", "C", "C", "C", "C", "C", "C", "C", "C", "C", "C", "C", "C", "C", "C", "C", "C", "C", "C", "C", "C", "C", "C", "C", "C", "C", "C", "C", "C", "C", "C", "C", "C", "C", "C", "C", "C", "C", "C", "C", "C", "C", "C", "C", "C", "C", "C", "C", "C", "C", "C", "C", "C", "C", "C", "C", "C", "C", "C", "C", "C", "C", "C", "C", "C", "C", "C", "C", "C", "C", "C", "C", "C", "C", "C", "C", "C", "C", "C", "C", "C", "C", "C", "C", "C", "C", "C", "C", "C", "C", "C", "C", "C", "C", "C", "C", "C", "C", "C", "C", "C", "C", "C", "C", "C", "C", "C", "C", "C", "C", "C", "C", "C", "C", "C", "C", "C", "C", "C", "As", "As", "As", "Ni", "Ni", "Ni", "Ni", "Ni", "Ni", "As", "As", "As", "Ni", "Ni", "Ni", "As", "As", "As", "Ni", "Ni", "Ni", "As", "As", "As", "Ni", "Ni", "Ni"], "cartesian_positions_angstrom": [[-3.758, 3.633, -12.946], [-1.246, 0.724, -12.847], [-5.031, 0.012, -12.525], [-4.912, -1.487, -10.565], [-1.343, 5.004, -10.556], [-3.808, 0.849, -10.558], [-1.258, 0.729, -10.513], [-2.53, -1.154, -10.412], [-2.253, 2.776, -10.415], [-5.283, 2.752, -10.408], [-5.025, -1.459, -8.487], [-1.269, 5.079, -8.486], [-3.777, 0.736, -8.48], [-1.257, 0.726, -8.474], [-2.517, -1.437, -8.437], [-5.052, 2.9, -8.436], [-2.504, 2.899, -8.438], [-1.248, 3.634, -7.985], [-3.777, 3.633, -7.991], [-3.784, -0.721, -7.983], [-5.042, 1.444, -7.983], [-1.251, -0.724, -7.975], [-5.042, -2.904, -7.974], [-2.515, 1.446, -7.974], [-1.253, 3.634, -6.416], [-3.78, -0.725, -6.415], [-1.256, -0.727, -6.414], [-5.037, 1.448, -6.413], [-3.775, 3.64, -6.419], [-5.037, -2.902, -6.413], [-2.516, 1.453, -6.41], [-2.514, 4.363, -5.911], [-3.777, 2.184, -5.911], [-2.518, -0.0, -5.909], [-3.778, -2.179, -5.909], [-5.036, -4.359, -5.909], [-1.257, 2.183, -5.905], [-5.035, -0.001, -5.904], [-2.517, 0.0, -4.365], [-2.517, 4.361, -4.366], [-0.0, 0.0, -4.365], [-3.777, 2.181, -4.364], [-3.774, -2.178, -4.365], [-1.258, 2.18, -4.362], [-5.033, 0.002, -4.362], [-5.033, -1.452, -3.854], [-1.257, 5.087, -3.855], [-3.774, 0.727, -3.852], [-5.036, 2.908, -3.855], [-1.258, 0.725, -3.852], [-2.517, 2.908, -3.853], [-2.516, -1.453, -3.854], [-5.036, -1.454, -2.313], [-1.259, 5.088, -2.313], [-3.777, 0.727, -2.313], [-5.036, 2.907, -2.313], [-1.259, 0.727, -2.313], [-2.518, 2.907, -2.313], [-2.518, -1.454, -2.313], [-3.777, -0.727, -1.799], [-5.036, 1.454, -1.799], [-2.518, 1.454, -1.799], [-3.777, 3.634, -1.799], [-5.036, -2.907, -1.799], [-1.259, 3.634, -1.799], [-1.259, -0.727, -1.799], [-3.777, -0.727, -0.257], [-5.036, 1.454, -0.257], [-2.518, 1.454, -0.257], [-3.777, 3.634, -0.257], [-5.036, -2.907, -0.257], [-1.259, 3.634, -0.257], [-1.259, -0.727, -0.257], [-2.518, 0.0, 0.257], [-3.777, 2.18, 0.257], [-1.259, 2.18, 0.257], [-2.518, 4.361, 0.257], [-3.777, -2.18, 0.257], [-5.036, 0.0, 0.257], [-1.259, 6.541, 0.257], [-2.518, 0.0, 1.799], [-3.777, 2.18, 1.799], [-1.259, 2.18, 1.799], [-2.518, 4.361, 1.799], [-3.777, -2.18, 1.799], [-5.036, 0.0, 1.799], [-1.259, 6.541, 1.799], [-1.259, 0.727, 2.313], [-2.518, 2.907, 2.313], [-5.036, -1.454, 2.313], [-1.259, 5.088, 2.313], [-2.518, -1.454, 2.313], [-3.777, 0.727, 2.313], [-5.036, 2.907, 2.313], [-1.262, 0.729, 3.854], [-2.519, 2.906, 3.856], [-5.039, -1.452, 3.855], [-1.262, 5.088, 3.852], [-2.52, -1.453, 3.854], [-3.778, 0.727, 3.854], [-5.036, 2.908, 3.853], [-5.039, 1.453, 4.369], [-1.263, -0.723, 4.368], [-2.518, 1.451, 4.37], [-1.262, 3.636, 4.368], [-5.037, -2.906, 4.365], [-3.777, -0.725, 4.371], [-3.777, 3.633, 4.366], [-5.042, 1.456, 5.909], [-5.04, -2.906, 5.905], [-3.776, 3.635, 5.907], [-1.259, 3.635, 5.91], [-1.27, -0.724, 5.916], [-3.773, -0.723, 5.918], [-2.517, 1.451, 5.916], [-0.01, 0.007, 6.412], [-3.775, -2.181, 6.413], [-3.781, 2.174, 6.414], [-2.52, 4.36, 6.42], [-5.036, 0.003, 6.418], [-1.259, 2.182, 6.421], [-2.52, 0.002, 6.443], [-0.013, 0.016, 7.97], [-3.79, 2.166, 7.972], [-3.762, -2.181, 7.973], [-2.531, 4.363, 7.983], [-5.033, 0.008, 7.984], [-1.259, 2.176, 7.991], [-2.518, 0.003, 8.056], [-1.273, 5.096, 8.428], [-2.527, 2.9, 8.438], [-5.038, 2.908, 8.445], [-5.026, -1.451, 8.44], [-1.261, 0.745, 8.514], [-2.507, -1.46, 8.513], [-3.793, 0.72, 8.517], [-1.354, 5.471, 10.374], [-2.793, 2.648, 10.387], [-4.658, -1.569, 10.382], [-5.034, 2.9, 10.476], [-3.999, 0.678, 10.593], [-1.218, 0.933, 10.64], [-2.366, -1.6, 10.631], [-1.212, 3.646, 11.767], [-1.881, 5.929, 13.004], [-1.066, 1.626, 13.119], [-3.701, 4.523, 12.996], [-4.623, 0.907, 12.916], [-1.722, 3.656, 14.179], [-2.803, 0.161, 14.176], [-5.192, 3.09, 14.064], [-4.383, -1.34, 15.332], [-1.878, 5.893, 15.405], [-3.174, 2.265, 15.498], [-1.35, 3.757, 16.561], [-2.651, 0.019, 16.598], [-5.276, 3.021, 16.531], [-1.008, 1.531, 17.805], [-3.541, 4.458, 17.792], [-4.815, 0.805, 17.822], [-1.511, 3.649, 19.004], [-2.742, 0.184, 19.033], [-5.142, 2.983, 18.992]]}, "structure_relaxed_in_r2scan": {"lattice_angstrom": [[-1.259, 6.541, 0.0], [-5.035, -4.361, 0.0], [1.855, 2.024, 32.701]], "species": ["As", "As", "As", "Ni", "Ni", "Ni", "Ni", "As", "As", "As", "C", "C", "C", "C", "C", "C", "C", "C", "C", "C", "C", "C", "C", "C", "C", "C", "C", "C", "C", "C", "C", "C", "C", "C", "C", "C", "C", "C", "C", "C", "C", "C", "C", "C", "C", "C", "C", "C", "C", "C", "C", "C", "C", "C", "C", "C", "C", "C", "C", "C", "C", "C", "C", "C", "C", "C", "C", "C", "C", "C", "C", "C", "C", "C", "C", "C", "C", "C", "C", "C", "C", "C", "C", "C", "C", "C", "C", "C", "C", "C", "C", "C", "C", "C", "C", "C", "C", "C", "C", "C", "C", "C", "C", "C", "C", "C", "C", "C", "C", "C", "C", "C", "C", "C", "C", "C", "C", "C", "C", "C", "C", "C", "C", "C", "C", "C", "C", "C", "C", "C", "C", "C", "C", "C", "C", "C", "As", "As", "As", "Ni", "Ni", "Ni", "Ni", "Ni", "Ni", "As", "As", "As", "Ni", "Ni", "Ni", "As", "As", "As", "Ni", "Ni", "Ni", "As", "As", "As", "Ni", "Ni", "Ni"], "cartesian_positions_angstrom": [[-3.875, 3.753, -12.863], [-1.317, 0.788, -12.831], [-5.084, 0.078, -12.558], [-4.917, -1.47, -10.551], [-1.347, 5.002, -10.544], [-3.817, 0.877, -10.554], [-1.268, 0.726, -10.5], [-2.544, -1.144, -10.408], [-2.264, 2.776, -10.393], [-5.294, 2.777, -10.405], [-5.021, -1.458, -8.484], [-1.268, 5.075, -8.485], [-3.781, 0.737, -8.486], [-1.26, 0.728, -8.471], [-2.515, -1.437, -8.438], [-5.051, 2.904, -8.44], [-2.5, 2.892, -8.436], [-1.246, 3.632, -7.987], [-3.773, 3.635, -7.996], [-3.778, -0.719, -7.99], [-5.04, 1.447, -7.996], [-1.251, -0.724, -7.986], [-5.042, -2.905, -7.979], [-2.521, 1.443, -7.98], [-1.257, 3.633, -6.418], [-3.782, -0.727, -6.416], [-1.256, -0.726, -6.419], [-5.041, 1.445, -6.421], [-3.778, 3.631, -6.424], [-5.042, -2.907, -6.416], [-2.524, 1.448, -6.417], [-2.517, 4.359, -5.915], [-3.782, 2.176, -5.913], [-2.52, -0.003, -5.911], [-3.779, -2.184, -5.914], [-5.034, -4.364, -5.908], [-1.261, 2.18, -5.912], [-5.038, -0.005, -5.908], [-2.519, -0.007, -4.369], [-2.519, 4.354, -4.37], [0.002, -0.007, -4.366], [-3.777, 2.176, -4.367], [-3.778, -2.183, -4.369], [-1.258, 2.174, -4.37], [-5.035, -0.007, -4.367], [-5.037, -1.459, -3.855], [-1.258, 5.078, -3.857], [-3.777, 0.719, -3.856], [-5.035, 2.905, -3.854], [-1.259, 0.72, -3.855], [-2.513, 2.901, -3.856], [-2.517, -1.46, -3.857], [-5.036, -1.454, -2.313], [-1.259, 5.088, -2.313], [-3.777, 0.727, -2.313], [-5.036, 2.907, -2.313], [-1.259, 0.727, -2.313], [-2.518, 2.907, -2.313], [-2.518, -1.454, -2.313], [-3.777, -0.727, -1.799], [-5.036, 1.454, -1.799], [-2.518, 1.454, -1.799], [-3.777, 3.634, -1.799], [-5.036, -2.907, -1.799], [-1.259, 3.634, -1.799], [-1.259, -0.727, -1.799], [-3.777, -0.727, -0.257], [-5.036, 1.454, -0.257], [-2.518, 1.454, -0.257], [-3.777, 3.634, -0.257], [-5.036, -2.907, -0.257], [-1.259, 3.634, -0.257], [-1.259, -0.727, -0.257], [-2.518, 0.0, 0.257], [-3.777, 2.18, 0.257], [-1.259, 2.18, 0.257], [-2.518, 4.361, 0.257], [-3.777, -2.18, 0.257], [-5.036, 0.0, 0.257], [-1.259, 6.541, 0.257], [-2.518, 0.0, 1.799], [-3.777, 2.18, 1.799], [-1.259, 2.18, 1.799], [-2.518, 4.361, 1.799], [-3.777, -2.18, 1.799], [-5.036, 0.0, 1.799], [-1.259, 6.541, 1.799], [-1.259, 0.727, 2.313], [-2.518, 2.907, 2.313], [-5.036, -1.454, 2.313], [-1.259, 5.088, 2.313], [-2.518, -1.454, 2.313], [-3.777, 0.727, 2.313], [-5.036, 2.907, 2.313], [-1.262, 0.724, 3.854], [-2.521, 2.906, 3.856], [-5.037, -1.458, 3.856], [-1.257, 5.084, 3.853], [-2.52, -1.455, 3.856], [-3.775, 0.723, 3.857], [-5.036, 2.899, 3.852], [-5.034, 1.447, 4.371], [-1.258, -0.73, 4.366], [-2.519, 1.452, 4.369], [-1.259, 3.632, 4.372], [-5.035, -2.911, 4.363], [-3.778, -0.728, 4.371], [-3.78, 3.632, 4.368], [-5.038, 1.45, 5.915], [-5.032, -2.914, 5.904], [-3.781, 3.632, 5.909], [-1.26, 3.633, 5.917], [-1.267, -0.728, 5.916], [-3.767, -0.725, 5.92], [-2.513, 1.452, 5.917], [-0.005, 0.003, 6.416], [-3.774, -2.179, 6.416], [-3.776, 2.174, 6.416], [-2.522, 4.358, 6.422], [-5.03, -0.004, 6.426], [-1.249, 2.176, 6.422], [-2.515, 0.005, 6.445], [-0.003, 0.009, 7.972], [-3.779, 2.17, 7.978], [-3.763, -2.18, 7.977], [-2.515, 4.355, 7.984], [-5.021, 0.004, 7.992], [-1.25, 2.172, 7.986], [-2.516, -0.009, 8.052], [-1.258, 5.09, 8.426], [-2.512, 2.894, 8.438], [-5.032, 2.907, 8.446], [-5.024, -1.452, 8.441], [-1.258, 0.737, 8.499], [-2.497, -1.471, 8.502], [-3.78, 0.722, 8.511], [-1.354, 5.456, 10.343], [-2.747, 2.669, 10.392], [-4.7, -1.566, 10.393], [-5.021, 2.895, 10.473], [-3.969, 0.678, 10.608], [-1.231, 0.888, 10.592], [-2.38, -1.602, 10.589], [-1.229, 3.763, 11.801], [-1.583, 5.405, 13.707], [-0.893, 1.061, 12.955], [-3.465, 4.362, 12.975], [-4.443, 0.777, 12.984], [-1.576, 2.95, 14.138], [-2.615, -0.066, 14.204], [-4.984, 2.905, 13.988], [-4.548, -1.606, 15.259], [-2.137, 5.817, 15.845], [-3.27, 2.057, 15.549], [-1.615, 3.603, 16.576], [-3.064, -0.15, 16.623], [-5.457, 2.941, 16.538], [-1.11, 1.441, 17.928], [-3.693, 4.286, 17.838], [-4.975, 0.634, 17.887], [-1.588, 3.551, 19.085], [-2.854, -0.015, 19.06], [-5.282, 2.808, 19.036]]}}], "notes_on_the_results": {"notes": ["the search could add or remove atoms at the chemical potentials given, as if from a reservoir, and the interface energy includes what that gained; had the two crystals been their only source, with pure elements left over, the same cells would give 2.63 J/m², or less if those elements reacted in turn"]}, "run_times": ["structure search with the learned potential PET-MAD, 2 runs (163 to 210 atoms): 882 to 1,134 s each on 16 vCPUs (AMD EPYC, Intel Xeon).", "r²SCAN relaxation in our DFT code, 2 runs (163 to 210 atoms): 463 to 476 s each on 16 vCPUs (Intel Xeon).", "r²SCAN single point in our DFT code (210 atoms): 1,006 s on 16 vCPUs (Intel Xeon).", "r²SCAN single point in our DFT code (163 atoms): 560 s on 16 vCPUs (Intel Xeon)."]}